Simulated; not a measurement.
{"series": "Core levels after adsorption of Zr(NMe2)4 on amorphous SiO₂", "what_changes": "how the surface is ended", "about": "These values are gathered from the members' own records, and the series may have further members that aren't given here. A pair of members is compared in the methods that have both. The methods disagree on it if two put it in opposite orders, each by more than any stated margin, and it's otherwise too close to tell if one is within that margin. Signs are counted likewise. A percentage is null where the mean size is within the margin. Agreement between methods doesn't show that they're right.", "quantities": [{"quantity": "Zr 3d5/2 binding energy from the clean face's vacuum level, in eV", "methods_and_checks": ["Plane-wave PAW DFT in VASP 6.6.1, as the difference of total energies with and without a core hole, corrected on a surface for the hole's periodic images. Each functional takes the same structure, which r²SCAN+rVV10 in our DFT code relaxed, mostly from a learned potential's proposal. Each element's binding energies are tied to one measured line, so the functionals' agreement on their size shows little, and it's their changes between members that test them. The runs have a frozen core, and on our test molecules r²SCAN's 2p shifts of Al, Si, P and S were on average 6 to 7% larger than all-electron PySCF's, by up to 0.6 eV, and some metals' were off by as large a share or more. A small shift whose initial- and final-state parts nearly cancel can be off by a larger one. A member with unlike atoms of an element gives the sort that its note names. Unless the quantity names an element, that atom can be of another element from one member to the next, as the one that binds comes first. Outside metals each face has its own zero, its vacuum level, so a change of binding energy between faces includes that of their potentials, and spectra wouldn't show it as it stands. Members can differ in their site and coverage, and their own records have the known errors."], "members": [{"member": "amorphous SiO₂ with 4.1 Si–CH₃ per nm²", "note": "3d5/2 of Zr in Zr(NMe2)4 (which has no bond to the surface), bonded to 4 N; its sort is unchecked against measurements", "r²SCAN": 184.55, "HSE06": 184.55, "PBEsol": 184.23}, {"member": "amorphous SiO₂ with 4.1 OH per nm²", "note": "3d5/2 of Zr in Zr(NMe2)4 (which has no bond to the surface), bonded to 4 N; its sort is unchecked against measurements", "r²SCAN": 185.92, "HSE06": 185.94, "PBEsol": 185.61}, {"member": "dried amorphous SiO₂, with strained, exposed Si and 1.4 free OH per nm²", "note": "3d5/2 of Zr in Zr(NMe2)4, bonded to 4 N, and to O of the surface; its sort is unchecked against measurements", "r²SCAN": 187.18, "HSE06": 187.22, "PBEsol": 186.83}], "agreement": {"margin": 0.1, "all methods": {"on_each_member's_sign": {"agree": 3, "disagree": 0}, "on_each_pair's_order": {"agree": 3, "disagree": 0}}, "HSE06 against r²SCAN": {"on_each_member's_sign": {"agree": 3, "disagree": 0}, "on_each_pair's_order": {"agree": 3, "disagree": 0}, "mean_difference": 0.02, "mean_absolute_difference_as_percent_of_the_mean_size": 0.0, "mean_absolute_difference_in_changes_between_members_as_percent_of_their_mean_size": 1.5}, "PBEsol against r²SCAN": {"on_each_member's_sign": {"agree": 3, "disagree": 0}, "on_each_pair's_order": {"agree": 3, "disagree": 0}, "mean_difference": -0.327, "mean_absolute_difference_as_percent_of_the_mean_size": 0.2, "mean_absolute_difference_in_changes_between_members_as_percent_of_their_mean_size": 1.5}}}, {"quantity": "shift from free Zr(NMe2)4's Zr bonded to 4 N, in eV", "methods_and_checks": ["Plane-wave PAW DFT in VASP 6.6.1, as the difference of total energies with and without a core hole, corrected on a surface for the hole's periodic images. Each functional takes the same structure, which r²SCAN+rVV10 in our DFT code relaxed, mostly from a learned potential's proposal. Each element's binding energies are tied to one measured line, so the functionals' agreement on their size shows little, and it's their changes between members that test them. The runs have a frozen core, and on our test molecules r²SCAN's 2p shifts of Al, Si, P and S were on average 6 to 7% larger than all-electron PySCF's, by up to 0.6 eV, and some metals' were off by as large a share or more. A small shift whose initial- and final-state parts nearly cancel can be off by a larger one. A member with unlike atoms of an element gives the sort that its note names. Unless the quantity names an element, that atom can be of another element from one member to the next, as the one that binds comes first. Outside metals each face has its own zero, its vacuum level, so a change of binding energy between faces includes that of their potentials, and spectra wouldn't show it as it stands. Members can differ in their site and coverage, and their own records have the known errors."], "members": [{"member": "amorphous SiO₂ with 4.1 Si–CH₃ per nm²", "note": "3d5/2 of Zr in Zr(NMe2)4 (which has no bond to the surface), bonded to 4 N; counted from free Zr(NMe2)4's Zr bonded to 4 N; its sort is unchecked against measurements", "r²SCAN": -0.67, "HSE06": -0.67, "PBEsol": -0.7}, {"member": "amorphous SiO₂ with 4.1 OH per nm²", "note": "3d5/2 of Zr in Zr(NMe2)4 (which has no bond to the surface), bonded to 4 N; counted from free Zr(NMe2)4's Zr bonded to 4 N; its sort is unchecked against measurements", "r²SCAN": 0.71, "HSE06": 0.72, "PBEsol": 0.68}, {"member": "dried amorphous SiO₂, with strained, exposed Si and 1.4 free OH per nm²", "note": "3d5/2 of Zr in Zr(NMe2)4, bonded to 4 N, and to O of the surface; counted from free Zr(NMe2)4's Zr bonded to 4 N; its sort is unchecked against measurements", "r²SCAN": 1.96, "HSE06": 1.99, "PBEsol": 1.9}], "agreement": {"margin": 0.1, "all methods": {"on_each_member's_sign": {"agree": 3, "disagree": 0}, "on_each_pair's_order": {"agree": 3, "disagree": 0}}, "HSE06 against r²SCAN": {"on_each_member's_sign": {"agree": 3, "disagree": 0}, "on_each_pair's_order": {"agree": 3, "disagree": 0}, "mean_difference": 0.0133, "mean_absolute_difference_as_percent_of_the_mean_size": 1.2, "mean_absolute_difference_in_changes_between_members_as_percent_of_their_mean_size": 1.1}, "PBEsol against r²SCAN": {"on_each_member's_sign": {"agree": 3, "disagree": 0}, "on_each_pair's_order": {"agree": 3, "disagree": 0}, "mean_difference": -0.04, "mean_absolute_difference_as_percent_of_the_mean_size": 3.6, "mean_absolute_difference_in_changes_between_members_as_percent_of_their_mean_size": 1.1}}}, {"quantity": "N 1s binding energy from the clean face's vacuum level, in eV", "methods_and_checks": ["Plane-wave PAW DFT in VASP 6.6.1, as the difference of total energies with and without a core hole, corrected on a surface for the hole's periodic images. Each functional takes the same structure, which r²SCAN+rVV10 in our DFT code relaxed, mostly from a learned potential's proposal. Each element's binding energies are tied to one measured line, so the functionals' agreement on their size shows little, and it's their changes between members that test them. The runs have a frozen core, and on our test molecules r²SCAN's 2p shifts of Al, Si, P and S were on average 6 to 7% larger than all-electron PySCF's, by up to 0.6 eV, and some metals' were off by as large a share or more. A small shift whose initial- and final-state parts nearly cancel can be off by a larger one. A member with unlike atoms of an element gives the sort that its note names. Unless the quantity names an element, that atom can be of another element from one member to the next, as the one that binds comes first. Outside metals each face has its own zero, its vacuum level, so a change of binding energy between faces includes that of their potentials, and spectra wouldn't show it as it stands. Members can differ in their site and coverage, and their own records have the known errors."], "members": [{"member": "amorphous SiO₂ with 4.1 Si–CH₃ per nm²", "note": "1s of N in Zr(NMe2)4 (which has no bond to the surface), bonded to 2 C and Zr; its sort is unchecked against measurements", "r²SCAN": 402.17, "HSE06": 402.21, "PBEsol": 402.3}, {"member": "amorphous SiO₂ with 4.1 OH per nm²", "note": "1s of N in Zr(NMe2)4 (which has no bond to the surface), bonded to 2 C and Zr; its sort is unchecked against measurements", "r²SCAN": 403.46, "HSE06": 403.51, "PBEsol": 403.6}, {"member": "dried amorphous SiO₂, with strained, exposed Si and 1.4 free OH per nm²", "note": "1s of N in Zr(NMe2)4, bonded to 2 C and Zr, and to Si of the surface; its sort is unchecked against measurements", "r²SCAN": 404.99, "HSE06": 405.11, "PBEsol": 405.12}], "agreement": {"margin": 0.1, "all methods": {"on_each_member's_sign": {"agree": 3, "disagree": 0}, "on_each_pair's_order": {"agree": 3, "disagree": 0}}, "HSE06 against r²SCAN": {"on_each_member's_sign": {"agree": 3, "disagree": 0}, "on_each_pair's_order": {"agree": 3, "disagree": 0}, "mean_difference": 0.07, "mean_absolute_difference_as_percent_of_the_mean_size": 0.0, "mean_absolute_difference_in_changes_between_members_as_percent_of_their_mean_size": 2.8}, "PBEsol against r²SCAN": {"on_each_member's_sign": {"agree": 3, "disagree": 0}, "on_each_pair's_order": {"agree": 3, "disagree": 0}, "mean_difference": 0.133, "mean_absolute_difference_as_percent_of_the_mean_size": 0.0, "mean_absolute_difference_in_changes_between_members_as_percent_of_their_mean_size": 0.4}}}, {"quantity": "shift from free Zr(NMe2)4's N bonded to 2 C and Zr, in eV", "methods_and_checks": ["Plane-wave PAW DFT in VASP 6.6.1, as the difference of total energies with and without a core hole, corrected on a surface for the hole's periodic images. Each functional takes the same structure, which r²SCAN+rVV10 in our DFT code relaxed, mostly from a learned potential's proposal. Each element's binding energies are tied to one measured line, so the functionals' agreement on their size shows little, and it's their changes between members that test them. The runs have a frozen core, and on our test molecules r²SCAN's 2p shifts of Al, Si, P and S were on average 6 to 7% larger than all-electron PySCF's, by up to 0.6 eV, and some metals' were off by as large a share or more. A small shift whose initial- and final-state parts nearly cancel can be off by a larger one. A member with unlike atoms of an element gives the sort that its note names. Unless the quantity names an element, that atom can be of another element from one member to the next, as the one that binds comes first. Outside metals each face has its own zero, its vacuum level, so a change of binding energy between faces includes that of their potentials, and spectra wouldn't show it as it stands. Members can differ in their site and coverage, and their own records have the known errors."], "members": [{"member": "amorphous SiO₂ with 4.1 Si–CH₃ per nm²", "note": "1s of N in Zr(NMe2)4 (which has no bond to the surface), bonded to 2 C and Zr; counted from free Zr(NMe2)4's N bonded to 2 C and Zr; its sort is unchecked against measurements", "r²SCAN": -0.67, "HSE06": -0.67, "PBEsol": -0.71}, {"member": "amorphous SiO₂ with 4.1 OH per nm²", "note": "1s of N in Zr(NMe2)4 (which has no bond to the surface), bonded to 2 C and Zr; counted from free Zr(NMe2)4's N bonded to 2 C and Zr; its sort is unchecked against measurements", "r²SCAN": 0.61, "HSE06": 0.63, "PBEsol": 0.59}, {"member": "dried amorphous SiO₂, with strained, exposed Si and 1.4 free OH per nm²", "note": "1s of N in Zr(NMe2)4, bonded to 2 C and Zr, and to Si of the surface; counted from free Zr(NMe2)4's N bonded to 2 C and Zr; its sort is unchecked against measurements", "r²SCAN": 2.15, "HSE06": 2.23, "PBEsol": 2.11}], "agreement": {"margin": 0.1, "all methods": {"on_each_member's_sign": {"agree": 3, "disagree": 0}, "on_each_pair's_order": {"agree": 3, "disagree": 0}}, "HSE06 against r²SCAN": {"on_each_member's_sign": {"agree": 3, "disagree": 0}, "on_each_pair's_order": {"agree": 3, "disagree": 0}, "mean_difference": 0.0333, "mean_absolute_difference_as_percent_of_the_mean_size": 2.9, "mean_absolute_difference_in_changes_between_members_as_percent_of_their_mean_size": 2.8}, "PBEsol against r²SCAN": {"on_each_member's_sign": {"agree": 3, "disagree": 0}, "on_each_pair's_order": {"agree": 3, "disagree": 0}, "mean_difference": -0.0333, "mean_absolute_difference_as_percent_of_the_mean_size": 2.9, "mean_absolute_difference_in_changes_between_members_as_percent_of_their_mean_size": 0.7}}}, {"quantity": "C 1s binding energy from the clean face's vacuum level, in eV", "methods_and_checks": ["Plane-wave PAW DFT in VASP 6.6.1, as the difference of total energies with and without a core hole, corrected on a surface for the hole's periodic images. Each functional takes the same structure, which r²SCAN+rVV10 in our DFT code relaxed, mostly from a learned potential's proposal. Each element's binding energies are tied to one measured line, so the functionals' agreement on their size shows little, and it's their changes between members that test them. The runs have a frozen core, and on our test molecules r²SCAN's 2p shifts of Al, Si, P and S were on average 6 to 7% larger than all-electron PySCF's, by up to 0.6 eV, and some metals' were off by as large a share or more. A small shift whose initial- and final-state parts nearly cancel can be off by a larger one. A member with unlike atoms of an element gives the sort that its note names. Unless the quantity names an element, that atom can be of another element from one member to the next, as the one that binds comes first. Outside metals each face has its own zero, its vacuum level, so a change of binding energy between faces includes that of their potentials, and spectra wouldn't show it as it stands. Members can differ in their site and coverage, and their own records have the known errors."], "members": [{"member": "amorphous SiO₂ with 4.1 Si–CH₃ per nm²", "note": "1s of C in Zr(NMe2)4 (which has no bond to the surface), bonded to 3 H and N; its sort is unchecked against measurements", "r²SCAN": 290.17, "HSE06": 290.2, "PBEsol": 290.12}, {"member": "amorphous SiO₂ with 4.1 OH per nm²", "note": "1s of C in Zr(NMe2)4 (which has no bond to the surface), bonded to 3 H and N; its sort is unchecked against measurements", "r²SCAN": 291.15, "HSE06": 291.18, "PBEsol": 291.07}, {"member": "dried amorphous SiO₂, with strained, exposed Si and 1.4 free OH per nm²", "note": "1s of C in Zr(NMe2)4, bonded to 3 H and N; its sort is unchecked against measurements", "r²SCAN": 291.7, "HSE06": 291.74, "PBEsol": 291.64}], "agreement": {"margin": 0.1, "all methods": {"on_each_member's_sign": {"agree": 3, "disagree": 0}, "on_each_pair's_order": {"agree": 3, "disagree": 0}}, "HSE06 against r²SCAN": {"on_each_member's_sign": {"agree": 3, "disagree": 0}, "on_each_pair's_order": {"agree": 3, "disagree": 0}, "mean_difference": 0.0333, "mean_absolute_difference_as_percent_of_the_mean_size": 0.0, "mean_absolute_difference_in_changes_between_members_as_percent_of_their_mean_size": 0.7}, "PBEsol against r²SCAN": {"on_each_member's_sign": {"agree": 3, "disagree": 0}, "on_each_pair's_order": {"agree": 3, "disagree": 0}, "mean_difference": -0.0633, "mean_absolute_difference_as_percent_of_the_mean_size": 0.0, "mean_absolute_difference_in_changes_between_members_as_percent_of_their_mean_size": 2.0}}}, {"quantity": "shift from free Zr(NMe2)4's C bonded to 3 H and N, in eV", "methods_and_checks": ["Plane-wave PAW DFT in VASP 6.6.1, as the difference of total energies with and without a core hole, corrected on a surface for the hole's periodic images. Each functional takes the same structure, which r²SCAN+rVV10 in our DFT code relaxed, mostly from a learned potential's proposal. Each element's binding energies are tied to one measured line, so the functionals' agreement on their size shows little, and it's their changes between members that test them. The runs have a frozen core, and on our test molecules r²SCAN's 2p shifts of Al, Si, P and S were on average 6 to 7% larger than all-electron PySCF's, by up to 0.6 eV, and some metals' were off by as large a share or more. A small shift whose initial- and final-state parts nearly cancel can be off by a larger one. A member with unlike atoms of an element gives the sort that its note names. Unless the quantity names an element, that atom can be of another element from one member to the next, as the one that binds comes first. Outside metals each face has its own zero, its vacuum level, so a change of binding energy between faces includes that of their potentials, and spectra wouldn't show it as it stands. Members can differ in their site and coverage, and their own records have the known errors."], "members": [{"member": "amorphous SiO₂ with 4.1 Si–CH₃ per nm²", "note": "1s of C in Zr(NMe2)4 (which has no bond to the surface), bonded to 3 H and N; counted from free Zr(NMe2)4's C bonded to 3 H and N (the mean of 8 such atoms, at 290.89 eV in r²SCAN, which lie from 290.81 to 290.98); its sort is unchecked against measurements", "r²SCAN": -0.72, "HSE06": -0.72, "PBEsol": -0.75}, {"member": "amorphous SiO₂ with 4.1 OH per nm²", "note": "1s of C in Zr(NMe2)4 (which has no bond to the surface), bonded to 3 H and N; counted from free Zr(NMe2)4's C bonded to 3 H and N (the mean of 8 such atoms, at 290.89 eV in r²SCAN, which lie from 290.81 to 290.98); its sort is unchecked against measurements", "r²SCAN": 0.25, "HSE06": 0.26, "PBEsol": 0.2}, {"member": "dried amorphous SiO₂, with strained, exposed Si and 1.4 free OH per nm²", "note": "1s of C in Zr(NMe2)4, bonded to 3 H and N; counted from free Zr(NMe2)4's C bonded to 3 H and N (the mean of 8 such atoms, at 290.89 eV in r²SCAN, which lie from 290.81 to 290.98); its sort is unchecked against measurements", "r²SCAN": 0.81, "HSE06": 0.82, "PBEsol": 0.78}], "agreement": {"margin": 0.1, "all methods": {"on_each_member's_sign": {"agree": 3, "disagree": 0}, "on_each_pair's_order": {"agree": 3, "disagree": 0}}, "HSE06 against r²SCAN": {"on_each_member's_sign": {"agree": 3, "disagree": 0}, "on_each_pair's_order": {"agree": 3, "disagree": 0}, "mean_difference": 0.00667, "mean_absolute_difference_as_percent_of_the_mean_size": 1.1, "mean_absolute_difference_in_changes_between_members_as_percent_of_their_mean_size": 0.7}, "PBEsol against r²SCAN": {"on_each_member's_sign": {"agree": 3, "disagree": 0}, "on_each_pair's_order": {"agree": 3, "disagree": 0}, "mean_difference": -0.0367, "mean_absolute_difference_as_percent_of_the_mean_size": 6.2, "mean_absolute_difference_in_changes_between_members_as_percent_of_their_mean_size": 1.3}}}]}